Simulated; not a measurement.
{"formula": "BaSrAs3", "space_group": "Cmmm", "property": "relaxed structure and formation energy", "method": {"name": "r²SCAN+rVV10", "program": "dft"}, "notes": ["A learned potential took the relaxation's first steps, and DFT finished it. No distortion of lower symmetry was looked for, except any that an order of spins or orbitals brings, so the crystal may be unstable against one.", "The hull is built from a list of measured and predicted phases of these elements, in the same method. Most of those were relaxed by a learned potential and then loosely by DFT, which in a few left the potential's cell as it was.", "The states at the Fermi level are averaged over about 0.1 eV.", "A label such as Ba1 counts that element's sites, in the structure's order.", "The formation energy is relative to bcc Ba, fcc Sr (ferromagnetic in r²SCAN+rVV10, unlike the real metal; the moments lower that metal by about 8 meV per Sr atom) and grey As.", "Our list of phases has no other structure of this formula, so none was compared."], "structure": {"cell": {"a": 8.603, "b": 14.51, "c": 4.571}, "sites": [["Ba", "2a", 0, 0, 0], ["Ba", "2b", 0.5, 0, 0], ["Sr", "4e", 0.25, 0.25, 0], ["As", "4j", 0, 0.19, 0.5], ["As", "8q", 0.2485, 0.407, 0.5]], "relaxed_in": "r²SCAN+rVV10", "before_relaxation": {"source": "a calculated one from the Alexandria database", "space_group": "Cmmm", "cell": {"a": 8.737, "b": 14.712, "c": 4.604}, "sites": [["Ba", "2a", 0, 0, 0], ["Ba", "2b", 0.5, 0, 0], ["Sr", "4e", 0.25, 0.25, 0], ["As", "4j", 0, 0.1901, 0.5], ["As", "8q", 0.2488, 0.407, 0.5]]}}, "values": {"formation_energy_eV_per_atom": -1.009, "energy_above_hull_meV_per_atom": 115, "cohesive_energy_eV_per_atom": 3.68, "band_gap_eV": 0.0, "states_at_fermi_level_per_eV_per_atom": 0.4, "unenhanced_sommerfeld_coefficient_mJ_per_K2_per_mol_of_atoms": 0.94, "density_g_per_cm3": 5.24, "volume_Å3_per_atom": 28.53, "magnetic_order": "none", "dimensions_of_bonding": 3, "is_polar": false, "nearest_neighbours_Å": {"As–As": 2.58, "Sr–As": 3.23, "Ba–As": 3.41}, "neighbours": {"Ba1": "12 As (8 at 3.42 and 4 at 3.58 Å)", "Ba2": "8 As at 3.41 Å", "Sr": "8 As (4 at 3.23 and 4 at 3.26 Å)", "As1": "2 As at 2.58 Å (114° apart), 4 Sr at 3.26 Å and 2 Ba at 3.58 Å", "As2": "2 As at 2.58 and 2.70 Å (123° apart), 2 Sr at 3.23 Å and 4 Ba (2 at 3.41 and 2 at 3.42 Å)"}, "lowest_mixture_of_other_formulas": [{"formula": "Sr3As4", "space_group": "Fdd2", "share_of_atoms": 0.467, "formation_energy_eV_per_atom": -1.163, "structure_is_from": "the Materials Project"}, {"formula": "BaAs2", "space_group": "Pc", "share_of_atoms": 0.3, "formation_energy_eV_per_atom": -0.992, "structure_is_from": "the Materials Project"}, {"formula": "Ba3As4", "space_group": "Fdd2", "share_of_atoms": 0.233, "formation_energy_eV_per_atom": -1.213, "structure_is_by_analogy": true}], "energy_above_that_mixture_meV_per_atom": 115}, "notes_on_the_results": {"notes": ["Through its 12 As, Ba1 shares faces with 4 Ba and 4 Sr, and edges with 4 Ba and 8 Sr. Through its 8 As, Ba2 shares faces with 4 Ba, edges with 4 Ba and 4 Sr, and corners with 8 Sr. Through its 8 As, Sr shares faces with 2 Ba and 2 Sr, edges with 6 Ba and 2 Sr, and corners with 4 Ba and 4 Sr.", "No moments survive from a start with parallel spins."], "on_the_method": {"known_error": "On compounds with a large volume per atom in our tests, it missed measured formation enthalpies by 0.06 eV per atom and volumes by 1.7% on average. Its competing phases and elements may have used any of our builds. Put on one zero, their energies agreed within 0.13 meV per atom in nine of ten, but about one magnetic run in fifty ended in another state."}}, "run_times": {"relaxation_and_ground_state": ["The learned potential PET-MAD, first guess at the structure, which DFT may not use (10 atoms): 11 s on 4 vCPUs (AMD EPYC).", "r²SCAN+rVV10 single point, 2 runs (10 atoms): 13 s (120 k-points, light settings) and 16 s (32 k-points, spin-polarised) on 4 vCPUs (Intel Xeon).", "r²SCAN+rVV10 single point, 2 runs (10 atoms): 7 s (324 k-points) and 9 s (120 k-points, spin-polarised, light settings) on 16 vCPUs.", "r²SCAN+rVV10 relaxation (10 atoms, 144 k-points, 6 steps): 12 s on 16 vCPUs (Intel Xeon).", "r²SCAN+rVV10 single point with band energies (10 atoms, 150 k-points, bands at 139 k-points): 9 s on 16 vCPUs (AMD EPYC).", "Together these used 13 vCPU-minutes."]}}